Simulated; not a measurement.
{"formula": "MgNiPt2", "space_group": "Cmmm", "property": "plasma frequency and Fermi velocity", "method": {"name": "r²SCAN", "program": "The DFT code and BoltzTraP2 26.3.1", "known_error": "In our tests on 28 metals, its plasma frequencies missed the measured ones by 13% in the median and were mostly too high, most of all in the magnets Fe and FeSn, at 1.7 and 2.6 times the measured."}, "notes": ["BoltzTraP2 interpolated the bands from 553 irreducible k-points. The sums over the Fermi surface are at 300 K, without spin–orbit coupling. The plasma frequency is Drude's, unscreened. All electrons are taken to have one mean free path λ, which isn't calculated. Correlations that make electrons heavier are left out.", "These are the figures of the magnetic order that is given, and can change much with that order.", "The remaining notes are on the crystal's structure and ground state.", "r²SCAN can give a metal moments that are too large, or that the real one lacks, and can choose the wrong order."], "caution": "The crystal's structure or ground state is in some doubt; see the notes after the results.", "values": {"plasma_frequency_eV": 5.93, "rms_fermi_velocity_1e5_m_per_s": 5.7, "resistivity_times_mean_free_path_1e-16_ohm_m2": 8.9, "lowest_plasma_frequency_eV": 5.51, "highest_plasma_frequency_eV": 6.45, "resistivity_times_mean_free_path_along_best_axis_1e-16_ohm_m2": 7.33, "resistivity_times_mean_free_path_along_worst_axis_1e-16_ohm_m2": 10.3, "spin_polarisation_of_current_percent": 21}, "structure": {"cell": {"a": 5.598, "b": 7.122, "c": 2.831}, "sites": [["Mg", "2a", 0, 0, 0], ["Ni", "2b", 0.5, 0, 0], ["Pt", "4f", 0.25, 0.25, 0.5]], "relaxed_in": "r²SCAN", "starting_structure": "a calculated one from the Alexandria database"}, "ground_state": {"method": "r²SCAN", "program": "dft", "energy_above_hull_meV_per_atom": 41, "magnetic_order": "ferromagnetic", "kind_of_order_is_decided_in_this_method": false}, "notes_on_the_results": {"notes": ["The plasma frequency is 6.45 eV along c, 5.79 along b and 5.51 along a, with a root mean square of 5.93.", "The resistivity times λ is 7.33 × 10⁻¹⁶ Ω m² along c, 9.66 along a and 10.3 along b, with a harmonic mean of 8.90.", "The mean plasma frequency is 4.61 eV for the majority spin and 3.73 eV for the minority spin, which add in squares. In these sums the two spins have 0.16 and 0.42 states per eV and atom, with root-mean-square velocities of 8.35 and 4.22 × 10⁵ m/s. With one relaxation time, the current's spin polarisation is 21%, in favour of the majority spin.", "The remaining notes are on the crystal's structure and ground state.", "The magnetic order is undecided, since the lowest states are too close to rank with confidence."]}, "run_times": {"this_property": ["r²SCAN single point with band energies, 3 runs (4 atoms, 3,840 k-points, spin-polarised): from 13 s (bands at 553 k-points) to 25 s (bands at 320 k-points) on 16 vCPUs, summing to 55 s.", "BoltzTraP2, band interpolation and Boltzmann transport, 2 runs (4 atoms): 20 s (10 bands, 217 irreducible k-points) and 21 s (12 bands, 553 irreducible k-points) on 4 vCPUs (AMD EPYC).", "Together these used 17 vCPU-minutes."]}}